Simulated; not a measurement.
{"formula": "SrCu2CdF8", "space_group": "I-4", "property": "refractive index and optical absorption", "method": {"name": "r²SCAN by independent particles, moved to HSE06's gap, without excitons, local fields, phonons or spin–orbit coupling", "program": "dft", "known_error": "We have no test on magnets, and in our tests on 54 other crystals with direct gaps over 1.2 eV, it missed the refractive index measured below the gap by 3% on average."}, "notes": ["The onsets share the error of HSE06's gap. In our tests on 44 magnetic insulators of 3d metals, HSE06 missed the measured gap, mostly an edge of absorption, by 0.7 eV on average, and was usually too wide.", "Coordinates of k are in the reciprocal axes of the conventional cell.", "The remaining notes are on the crystal's structure and ground state.", "r²SCAN can choose the wrong magnetic order, or give one to a crystal that really has none."], "caution": "Some of these results are doubtful; see the notes after them.", "values": {"refractive_index_at_long_wavelengths": 1.51, "electronic_permittivity": 2.29, "refractive_index_at_589_nm": 1.52, "refractive_index_at_589_nm_by_polarisation": {"across c": 1.54, "along c": 1.49}, "birefringence_at_long_wavelengths": 0.049, "birefringence_at_589_nm": 0.053, "abbe_number": 69, "onset_of_direct_absorption_at_1_per_μm_eV": 5.08, "onset_above_band_gap_eV": 0.12, "onset_of_direct_absorption_at_10_per_μm_eV": 5.23, "direct_absorption_at_589_nm_per_μm": 0, "efficiency_of_an_ideal_solar_cell_0.5_μm_thick_by_direct_absorption_percent": 0.0}, "structure": {"cell": {"a": 5.526, "c": 10.478}, "sites": [["Sr", "2a", 0, 0, 0], ["Cu", "2b", 0, 0, 0.5], ["Cu", "2c", 0, 0.5, 0.25], ["Cd", "2d", 0, 0.5, 0.75], ["F", "8g", 0.1274, 0.2964, 0.5588], ["F", "8g", 0.1586, 0.7868, 0.1977]], "relaxed_in": "r²SCAN", "starting_structure": "a calculated one from the Alexandria database"}, "ground_state": {"method": "r²SCAN", "program": "dft", "energy_above_hull_meV_per_atom": 82, "magnetic_order": "ferrimagnetic"}, "notes_on_the_results": {"notes": ["Every transition is moved up by 3.10 eV, which makes the least direct gap 5.05 eV, as in HSE06. The band gap in HSE06 is 4.95 eV, and without a phonon or the flip of a spin nothing is absorbed between the two.", "The transition across r²SCAN's least direct gap, at the zone-boundary point k = (0, 0, 1), is weak: its Kane energy 2|p|²/m is 0.01 eV, as a mean over polarisations (0.02 across c and 0.00 along c). That is summed over the 2 transitions within about 0.03 eV of the lowest. No transition at that point up to 3.0 eV higher has a mean Kane energy of 1 eV.", "The polarisations' onsets lie close together: their spread, from where one reaches 1 per μm to where all do, is 0.05 eV.", "Up to 12 eV, the mean ε₂, smoothed by 0.1 eV, has peaks of 0.38 at 5.3 eV, 1.5 at 8.7 eV and 0.93 at 11.1 eV.", "The shift exceeds the gap that it corrects, so the strength of the absorption near the edge is uncertain. Where that absorption is strong, the index is uncertain too, even at long wavelengths. In a magnet one shift for all transitions is crude, and those within an ion's own shell, which colour many such crystals, are missing.", "The remaining notes are on the crystal's structure and ground state.", "Its opposed Cu moments are equal, as in an antiferromagnet, and it counts as ferrimagnetic only because no symmetry relates their sites.", "Without a U, the gap in r²SCAN of a compound with moments on an open d shell can be several times too narrow."]}, "run_times": {"this_property": ["HSE06 single point (12 atoms, 4×4×4 k-mesh, spin-polarised): 55 s on 16 vCPUs (Intel Xeon).", "r²SCAN single point with independent-particle optics (12 atoms, 256 k-points, 103 bands, k·p interpolation between the k-points, spin-polarised): 2.7 min on 4 vCPUs (Intel Xeon).", "r²SCAN single point with independent-particle optics (12 atoms, 256 k-points, 1 k-point for the optics, 23 empty bands, spin-polarised): 2.3 min on 4 vCPUs (Intel Xeon).", "Together these used 35 vCPU-minutes."]}}